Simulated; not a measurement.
{"formula": "CrMnIrSi", "space_group": "F-43m", "property": "orbital make-up of the electronic states", "method": {"name": "r²SCAN, with Löwdin's projections of the states", "program": "our DFT code", "known_error": "In our tests on 61 crystals, our DFT code and VASP agreed within 0.05 eV on a centre and 1 point on a share nine times in ten, but another choice of orbitals often changes a share by 10 to 60% of itself, and typically moves a centre by 0.1 eV, or by 0.3 for an early metal's d and 0.7 for a metal's p."}, "notes": ["Our DFT code projects the states on free atoms' orbitals, made orthogonal by Löwdin's method, and our own script averages over energy, so counts and shares are approximate.", "A shell's centre is the mean energy of the middle 80% of its filled states, over all its element's atoms, and its marks are the means around their 10% and 90% points. Its count includes its share of the bonds, so a formally empty shell has one too.", "Energies are from the Fermi level, and states are counted down to −12 eV, or −17 for Cr 3d and Si 3p. A shell may have gaps between its marks, so its centre is a mean and needn't be a level. Weight in a distant band can pull a mark far out, and the centre too.", "Densities of states are of both spins, and are converged to about 5%, except beside narrow peaks and in dips. Those at the Fermi level are averaged over about 0.1 eV, so beside a steep edge they take in its tail.", "The rest of the states lies in shells that aren't named, such as most elements' outer s, or in no orbital, as between the atoms. Most metals' empty p shells aren't projected on, so their neighbours' counts and shares take in part of that weight.", "These states are calculated without spin–orbit coupling, which would split Ir 5d.", "The remaining notes are on the crystal's structure and ground state.", "r²SCAN puts the magnetic metals Cr, Fe and Co too low in energy beside many of their compounds, so one that has been made can seem unstable, most of all where that element is among its competing phases.", "r²SCAN can give a metal moments that are too large, or that the real one lacks, and can choose the wrong order."], "structure": {"cell": {"a": 5.889}, "sites": [["Cr", "4a", 0, 0, 0], ["Mn", "4c", 0.25, 0.25, 0.25], ["Ir", "4b", 0.5, 0.5, 0.5], ["Si", "4d", 0.75, 0.75, 0.75]], "relaxed_in": "r²SCAN", "starting_structure": "a calculated one from the Open Quantum Materials Database"}, "values": {"filled_shells": {"Cr 3d": {"electrons_per_atom": 5.3, "centre_eV": -2.77, "lower_mark_eV": -5.9, "upper_mark_eV": -1.1}, "Mn 3d": {"electrons_per_atom": 5.6, "centre_eV": -3.53, "lower_mark_eV": -5.9, "upper_mark_eV": -1.8}, "Ir 5d": {"electrons_per_atom": 8.1, "centre_eV": -4.42, "lower_mark_eV": -6.7, "upper_mark_eV": -1.9}, "Si 3p": {"electrons_per_atom": 3.0, "centre_eV": -5.47, "lower_mark_eV": -7.7, "upper_mark_eV": -2.1}}, "states_at_the_fermi_level_per_eV_per_atom": 0.35, "mean_states_per_eV_per_atom_in_ranges_from_the_fermi_level": {"−1.5 to 0 eV": 0.34, "−0.3 to 0 eV": 0.14, "0 to 0.3 eV": 0.51, "0 to 1.5 eV": 0.99}, "shares_at_the_fermi_level_percent": {"Cr 3d": 70, "Ir 5d": 13, "Si 3p": 7, "Mn 3d": 5, "the rest": 5}, "states_at_the_fermi_level_per_eV_per_atom_of_its_element": {"Cr 3d": 0.99, "Mn 3d": 0.069, "Ir 5d": 0.18, "Si 3p": 0.1}}, "ground_state": {"method": "r²SCAN", "program": "our DFT code", "energy_above_hull_meV_per_atom": 71, "magnetic_order": "ferrimagnetic"}, "notes_on_the_results": {"notes": ["Within 1.5 eV of the Fermi level the density of states, per eV and atom and averaged over about 0.1 eV, is highest (1.70) at +0.65 eV. It stays above half of that from +0.43 to +1.23 eV. Within 1.5 eV of the Fermi level it is lowest (0.10) at −0.20 eV."]}, "run_times": {"this_property": ["Our DFT code, r²SCAN single point with density of states (4 atoms, 11×11×11 k-mesh, 19×19×19 k-mesh for the density of states, spin-polarised): 39 s on 4 vCPUs (AMD EPYC)."]}}